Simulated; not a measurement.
{"formula": "Pt2ZnIn2", "space_group": "Immm", "property": "orbital make-up of the electronic states", "method": {"name": "r²SCAN, with Löwdin's projections of the states", "program": "our DFT code", "known_error": "In our tests on 61 crystals, our DFT code and VASP agreed within 0.05 eV on a centre and 1 point on a share nine times in ten, but another choice of orbitals often changes a share by 10 to 60% of itself, and typically moves a centre by 0.1 eV, or by 0.3 for an early metal's d and 0.7 for a metal's p."}, "notes": ["Our DFT code projects the states on free atoms' orbitals, made orthogonal by Löwdin's method, and our own script averages over energy, so counts and shares are approximate.", "A shell's centre is the mean energy of the middle 80% of its filled states, over all its element's atoms, and its marks are the means around their 10% and 90% points. Its count includes its share of the bonds, so a formally empty shell has one too.", "In our tests against measurement (in arXiv:1505.05245 and arXiv:2007.11150), r²SCAN put the d states of Zn and Cd 1.6 to 3.2 eV too high.", "Energies are from the Fermi level, and states are counted down to −12 eV, or −17 for Zn 3d, In 5s and In 5p. A shell may have gaps between its marks, so its centre is a mean and needn't be a level. Weight in a distant band can pull a mark far out, and the centre too.", "Densities of states are of both spins, and are converged to about 5%, except beside narrow peaks and in dips. Those at the Fermi level are averaged over about 0.1 eV, so beside a steep edge they take in its tail.", "The rest of the states lies in shells that aren't named, such as most elements' outer s, or in no orbital, as between the atoms. Most metals' empty p shells aren't projected on, so their neighbours' counts and shares take in part of that weight.", "These states are calculated without spin–orbit coupling, which would split In 5p and Pt 5d."], "caution": "The crystal's structure or ground state is in some doubt; see the notes after the results.", "values": {"filled_shells": {"Pt 5d": {"electrons_per_atom": 9.1, "centre_eV": -3.73, "lower_mark_eV": -5.8, "upper_mark_eV": -2.0}, "Zn 3d": {"electrons_per_atom": 10.0, "centre_eV": -7.66, "lower_mark_eV": -7.9, "upper_mark_eV": -6.6}, "In 5s": {"electrons_per_atom": 1.2, "centre_eV": -5.99, "lower_mark_eV": -9.1, "upper_mark_eV": -1.3}, "In 5p": {"electrons_per_atom": 2.2, "centre_eV": -4.05, "lower_mark_eV": -8.1, "upper_mark_eV": -0.7}}, "states_at_the_fermi_level_per_eV_per_atom": 0.3, "mean_states_per_eV_per_atom_in_ranges_from_the_fermi_level": {"−1.5 to 0 eV": 0.32, "−0.3 to 0 eV": 0.3, "0 to 0.3 eV": 0.3, "0 to 1.5 eV": 0.29}, "shares_at_the_fermi_level_percent": {"In 5p": 43, "Pt 5d": 28, "In 5s": 12, "Zn 3d": 1, "the rest": 16}, "states_at_the_fermi_level_per_eV_per_atom_of_its_element": {"Pt 5d": 0.21, "Zn 3d": 0.01, "In 5s": 0.09, "In 5p": 0.33}}, "structure": {"cell": {"a": 4.133, "b": 5.562, "c": 7.942}, "sites": [["Pt", "4g", 0, 0.258, 0], ["Zn", "2b", 0, 0.5, 0.5], ["In", "4i", 0, 0, 0.3054]], "relaxed_in": "r²SCAN", "starting_structure": "a calculated one from the Alexandria database"}, "ground_state": {"method": "r²SCAN", "program": "our DFT code", "energy_above_hull_meV_per_atom": 60, "magnetic_order": "none"}, "notes_on_the_results": {"notes": ["Within 1.5 eV of the Fermi level the density of states, per eV and atom and averaged over about 0.1 eV, is highest (0.35) at −0.55 eV. Within 1.5 eV of the Fermi level it is lowest (0.25) at the upper end of that range.", "The remaining notes are on the crystal's structure and ground state.", "Another structure of this formula, one from Alexandria in space group P-3m1, lies 28 meV per atom below the crystal."]}, "run_times": {"this_property": ["Our DFT code, r²SCAN single point with density of states (5 atoms, 11×11×11 k-mesh, 20×20×20 k-mesh for the density of states): 36 s on 16 vCPUs (Intel Xeon)."]}}